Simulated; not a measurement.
{"title": "HF breaking the last Si–O back bond of (*O)SiCl₃, on α-quartz SiO₂(0001) with 9.7 geminal silanols per nm² (after 1 HCl)", "sort": "cleavage of the last back bond", "process": "chemical etching, by neutral molecules or atoms in a vacuum, with no ions, light or solvent", "equation": "(*O)SiCl₃ + HF(g) → *OH + SiCl₃F(g)", "notation": "A star marks an atom that is bound to the rest of the solid, a dot a dangling bond, and (g) one molecule or atom in the gas.", "surface": "α-quartz SiO₂(0001) with 9.7 geminal silanols per nm². On the reacting Si atom, Cl and Cl took the place of OH and OH. The surface had already been through (*O)₂SiCl₂ + HCl(g) → (*O)SiCl₃ + *OH. Each earlier step gave the lowest such product that a search found, whatever its barrier.", "molecules": ["HF, hydrogen fluoride"], "series": [{"series": "A molecule breaks one of a surface atom's bonds (the proton's relay: none; the surface: α-quartz SiO₂(0001) with 9.7 geminal silanols per nm²; the site: 1; the bond: to *O (a back bond); the atom's end groups: Cl₃; the atom's bonds to the solid: 1; the earlier steps: 1 × HCl)", "what_changes": "the etchant", "here": "HF"}, {"series": "A molecule breaks one of a surface atom's bonds (the etchant: HF; the proton's relay: none; the surface: α-quartz SiO₂(0001) with 9.7 geminal silanols per nm²; the site: 1; the atom's end groups at first: Cl₂; the kind of bond: one to the solid; the earlier steps' gas: HCl)", "what_changes": "the number of earlier steps on that atom", "here": "1, (*O)SiCl₃, bond to *O (a back bond)"}], "method": {"slab": "The slab was cut from the bulk crystal, with five planes of Si. Its lowest layers are held at the bulk's places, and their cut bonds are capped with OH. Its top was annealed with the learned potential PET-MAD-S 1.6, and r²SCAN+rVV10 then chose among several forms. For this record DFT relaxed all but the 56 held atoms of the slab's 147 (Si₃₅H₂₇O₈₂Cl₃), in a periodic cell of 12.88 by 12.88 Å at 120° (1.44 nm²) that is 25 Å high. The cell's sides and the held atoms' places were set beforehand, with our DFT code, another plane-wave PAW code.", "dft": "Plane-wave PAW DFT in VASP 6.6.1, with a cutoff of 500 eV, the Γ point alone, Gaussian smearing of 0.01 eV and a dipole correction. Each gas is one molecule in a box, at the same cutoff. The PAW datasets are VASP's Cl_h, F_GW_new, H_GW, O_GW_new and Si, whose projectors are applied in real space on slabs. Structures were converged on r²SCAN+rVV10's own forces, to 0.03 eV/Å unless a doubt says otherwise, by our optimiser, in which a learned potential only chooses the next point. Each energy is then a single point from a fresh start, with its total moment held at a whole number. Where a closed shell on a slab had orbitals that polarise easily, or a narrow gap, a start with opposed moments was tried too, and a triplet if that won, if the gap was narrow or, in r²SCAN+rVV10, if one atom had filled and empty levels close together. A molecule with a small gap was tried at other total moments. Other methods began from r²SCAN+rVV10's moments, and on a slab kept an open shell's total. The lowest state is given, and that search can miss a lower one. The values in HSE06-D3(BJ), rev-vdW-DF2 and RPBE are such single points on r²SCAN+rVV10's structures, and not those methods' own minima or saddles. RPBE has no dispersion term, so can put a state that dispersion binds, as it does a large adsorbed molecule, far too high. The values on a finer k-mesh are single points on the same structures. Short launches in RPBE start each run, seed its spins, and print the charges of r²SCAN+rVV10's orbitals, which they then hold still. Their energies and forces, of which VASP can warn, aren't used. HSE06's exact exchange is on VASP's coarser grid (PRECFOCK = Fast), which by an estimate puts about 1% of such cases off by 0.02 to 0.05 eV, or over 10% of a small value.", "search": "Paths were searched with the potential PET-MAD (PET-MAD-S 1.6, learned from r²SCAN without spin), with D3(BJ) added. From 1 choice of reacting atoms it relaxed 152 poses with the bonds half made, tried to climb from 2 of them to saddles, and drove the bonds from 16 other starts, and found 7 paths, repeats included. 4 of the lowest paths were then tried in DFT. The record gives one that runs downhill from the gas if there is one, and otherwise the lowest, preferring those without side reactions. Each saddle has a negative curvature in DFT, and was followed down on both sides. A lower path, or another reaction altogether, may exist. Any barrier between the gas and the path's start wasn't searched for in DFT. Beside those counts, a second search from 21 new starts, with another learned potential, offered DFT two further paths. The lowest product was also sought by a second search, from new starts.", "clusters": "A value “on a cluster” is the slab's in HSE06-D3(BJ), plus the named method's less HSE06-D3(BJ)'s on H4Cl3FOSi2, which is cut from each structure around the reacting atoms, with H on its 3 cut bonds. A gas is its own cluster. Those runs are PySCF's, all-electron and scalar-relativistic (X2C), with density fitting and no counterpoise correction. The functionals are in x2c-TZVPPall with added diffuse functions, and the VV10 and rVV10 terms are evaluated on densities that were converged without them. CCSD(T) is on restricted Hartree–Fock orbitals in x2c-TZVPPall, with a frozen core, and without the empty natural orbitals that MP2 and HSE06 hardly fill. MP2 adds those orbitals and the step to x2c-QZVPPall with diffuse functions, without extrapolating. Whatever the cluster leaves out, such as most of a molecule's binding by dispersion, stays the hybrid's. As a test of the cut, the change from r²SCAN+rVV10 to HSE06-D3(BJ) in the barrier differs by 0.02 eV between cluster and slab, or 1% of that value. In six steps of deposition, ωB97M-V's values on a cluster lay a mean 0.07 eV (6%) from its values on the whole slab in our DFT code, mostly binding more, and 0.19 eV (25%) for one adsorption.", "zero_point_terms": "They are harmonic, from the vibrations of 8 atoms at and around the reacting bonds, with all the others held. DFT's are from central differences of 0.03 Å, which soften the turning of an X–H, so that a free H₂'s or HF's reads up to about 200i cm⁻¹. "}, "known_errors": ["Where 17 saddles from the same search were set against experiments, mostly for small molecules on silicon and metals, r²SCAN+rVV10's energy from the gas was off by 0.38 eV on average (70% of their mean size), and too low in 16. Against seven measured activation energies of eliminations from silanes, halodisilanes and germanes in the gas, r²SCAN+rVV10 with zero-point terms was off by 0.18 eV on average (8%), and missed our mark on the changes between like reactions (0.28 eV off, or about 100% of their mean size). On those molecules ωB97M-V (7%) and CCSD(T) (5%) met our marks. The highest step of one atom's removal didn't predict the measured activation energies of eight whole etches of Si and SiO₂, and missed our mark. Three of those, all by halogens or their atoms, had a stage for which no path to a stable product was found, and the other five were off by 0.8 eV on average (about 80%). These checks, and any counts of repeated searches, are from calculations in our DFT code, another code. The quickest 26 of 28 steps that were searched afresh in both codes had the same sort of outcome, though in one a search found only a part of the path. Their r²SCAN+rVV10 barriers and other energies differed by a mean 0.018 eV (under 2%), and by at most 0.05 eV but for two reaction energies (0.13 and 0.28 eV), whose searches probably found different products. The other 2 weren't compared.", "In a random 44 steps with a whole barrier, a harder search from another seed moved that by a mean 0.04 eV (3%), and lowered no highest saddle by over 0.05 eV, but in two it found only a barrier 0.3 or 0.5 eV (5 or 48%) higher. Of eight with a partial or stray path, it lowered one by 1.05 eV (75% of those barriers' mean). Of 11 with no barrier, it gave a saddle in one. ", "Energies are electronic ones, extrapolated to no smearing, with no zero-point, thermal or entropy terms and no spin–orbit coupling. They hold for this slab and coverage, and the slab's size wasn't varied for this case.", "A surface that earlier steps prepared may not be in its lowest form. "], "doubts": ["Some of these results are doubtful; see the notes after them."], "reacting_bonds": {"mechanism_searched": "The reacting Si atom gains F, and the O atom from which it parts gains H.", "site_and_mechanism": "directly", "bonds_to_form": ["Si85–F148", "O78–H149"], "bonds_to_break": ["F148–H149", "Si85–O78"]}, "outcome": "One saddle was found on the path.", "values": [{"quantity": "barrier", "definition": "The energy of the saddle less that of the adsorbed complex. The path itself starts 0.65 eV above the latter, and no barrier between those two was calculated.", "eV": {"r²SCAN+rVV10": 1.31, "CCSD(T) on a cluster": 1.57, "HSE06-D3(BJ)": 1.44, "rev-vdW-DF2": 1.24, "RPBE": 1.54, "ωB97M-V on a cluster": 1.44, "r²SCAN+rVV10 on a finer k-mesh": 1.31}, "agreement": "The slab's 3 methods with dispersion span 0.20 eV, or 15% of r²SCAN+rVV10's value.", "zero_point_term_to_add_eV": {"r²SCAN+rVV10": -0.09}}, {"quantity": "saddle's energy from the gas", "definition": "The energy of the saddle less that of the reactants apart. It's negative where the saddle lies below the gas's level.", "eV": {"r²SCAN+rVV10": 0.83, "CCSD(T) on a cluster": 1.17, "HSE06-D3(BJ)": 1.03, "rev-vdW-DF2": 0.83, "RPBE": 1.34, "ωB97M-V on a cluster": 1.03, "r²SCAN+rVV10 on a finer k-mesh": 0.83}, "agreement": "The slab's 3 methods with dispersion agree on the sign, and span 0.20 eV, or 24% of r²SCAN+rVV10's value. RPBE, without dispersion, has the same sign as r²SCAN+rVV10.", "zero_point_term_to_add_eV": {"r²SCAN+rVV10": -0.01}}, {"quantity": "reverse barrier", "definition": "The energy of the saddle less that of the path's end.", "eV": {"r²SCAN+rVV10": 1.78, "CCSD(T) on a cluster": 2.04, "HSE06-D3(BJ)": 1.9, "rev-vdW-DF2": 1.79, "RPBE": 2.78, "ωB97M-V on a cluster": 1.94, "r²SCAN+rVV10 on a finer k-mesh": 1.78}, "agreement": "The slab's 3 methods with dispersion span 0.12 eV, or 7% of r²SCAN+rVV10's value.", "zero_point_term_to_add_eV": {"r²SCAN+rVV10": -0.1}}, {"quantity": "adsorption energy", "definition": "The energy of the adsorbed complex less that of the reactants apart. It's negative where the gas binds, before it reacts. Only places near the reacting sites were searched.", "eV": {"r²SCAN+rVV10": -0.48, "CCSD(T) on a cluster": -0.4, "HSE06-D3(BJ)": -0.41, "rev-vdW-DF2": -0.42, "RPBE": -0.19, "ωB97M-V on a cluster": -0.41, "r²SCAN+rVV10 on a finer k-mesh": -0.48}, "agreement": "The slab's 3 methods with dispersion agree on the sign, and span 0.07 eV, or 15% of r²SCAN+rVV10's value. RPBE, without dispersion, has the same sign as r²SCAN+rVV10.", "zero_point_term_to_add_eV": {"r²SCAN+rVV10": 0.08}}, {"quantity": "reaction energy", "definition": "The energy of the products apart less that of the reactants apart. It's negative where the step releases energy. The surface after was relaxed from this path's end, and may not be in its lowest form.", "eV": {"r²SCAN+rVV10": -0.44, "CCSD(T) on a cluster": -0.39, "HSE06-D3(BJ)": -0.37, "rev-vdW-DF2": -0.54, "RPBE": -1.75, "ωB97M-V on a cluster": -0.41, "r²SCAN+rVV10 on a finer k-mesh": -0.44}, "agreement": "The slab's 3 methods with dispersion agree on the sign, and span 0.17 eV, or 39% of r²SCAN+rVV10's value. RPBE, without dispersion, has the same sign as r²SCAN+rVV10.", "zero_point_term_to_add_eV": {"r²SCAN+rVV10": 0.08}}, {"quantity": "reaction energy before anything leaves", "definition": "The energy of the path's end less that of the reactants apart.", "eV": {"r²SCAN+rVV10": -0.94, "CCSD(T) on a cluster": -0.87, "HSE06-D3(BJ)": -0.87, "rev-vdW-DF2": -0.96, "RPBE": -1.43, "ωB97M-V on a cluster": -0.9, "r²SCAN+rVV10 on a finer k-mesh": -0.94}, "agreement": "The slab's 3 methods with dispersion agree on the sign, and span 0.09 eV, or 10% of r²SCAN+rVV10's value. RPBE, without dispersion, has the same sign as r²SCAN+rVV10.", "zero_point_term_to_add_eV": {"r²SCAN+rVV10": 0.1}}, {"quantity": "desorption energy of what leaves", "definition": "The energy of the products apart less that of the path's end. It includes the surface's relaxation afterwards, and no barrier to it was searched for.", "eV": {"r²SCAN+rVV10": 0.5, "CCSD(T) on a cluster": 0.48, "HSE06-D3(BJ)": 0.5, "rev-vdW-DF2": 0.42, "RPBE": -0.32, "ωB97M-V on a cluster": 0.49, "r²SCAN+rVV10 on a finer k-mesh": 0.5}, "agreement": "The slab's 3 methods with dispersion agree on the sign, and span 0.08 eV, or 16% of r²SCAN+rVV10's value. RPBE, without dispersion, has the opposite sign to r²SCAN+rVV10.", "zero_point_term_to_add_eV": {"r²SCAN+rVV10": -0.02}}], "rate_constants": {"about": "log₁₀ of rates in s⁻¹ over one saddle at one site, by harmonic transition-state theory. Each takes its method's energies, and r²SCAN+rVV10's quantum vibrations of the atoms that the zero-point terms cover, with those under 50 cm⁻¹ raised to that. The spread is that of the methods with dispersion. It isn't the whole error, since tunnelling, other paths, anharmonic motion and the other atoms' entropy are left out. None is given where a barrier is too low for the theory, or from a molecule that the method binds by under 3kT. They haven't been checked against measurements, and aren't rates of growth or etching.", "tables": [{"of": "From the gas over the saddle. It's for a free site and an ideal gas at 1 Torr, and holds while adsorbed molecules mostly desorb again. None is given where they would mostly fill the site.", "rates": [{"celsius": 25, "log10_per_second": {"r²SCAN+rVV10": -11.3, "CCSD(T) on a cluster": -17.0, "HSE06-D3(BJ)": -14.6, "rev-vdW-DF2": -11.2, "RPBE": -20.0, "ωB97M-V on a cluster": -14.7}, "spread_in_decades": 5.8}, {"celsius": 250, "log10_per_second": {"r²SCAN+rVV10": -5.6, "CCSD(T) on a cluster": -8.8, "HSE06-D3(BJ)": -7.4, "rev-vdW-DF2": -5.5, "RPBE": -10.5, "ωB97M-V on a cluster": -7.5}, "spread_in_decades": 3.3}, {"celsius": 600, "log10_per_second": {"r²SCAN+rVV10": -2.4, "CCSD(T) on a cluster": -4.3, "HSE06-D3(BJ)": -3.5, "rev-vdW-DF2": -2.4, "RPBE": -5.4, "ωB97M-V on a cluster": -3.6}, "spread_in_decades": 1.9}]}, {"of": "From the adsorbed complex over the saddle. The molecule can desorb instead, so this doesn't rank gases by how readily they react.", "rates": [{"celsius": 25, "log10_per_second": {"r²SCAN+rVV10": -9.1, "CCSD(T) on a cluster": -13.5, "HSE06-D3(BJ)": -11.3, "rev-vdW-DF2": -8.0, "RPBE": -12.9, "ωB97M-V on a cluster": -11.4}, "spread_in_decades": 5.5}, {"celsius": 250, "log10_per_second": {"r²SCAN+rVV10": -0.3, "CCSD(T) on a cluster": -2.8, "HSE06-D3(BJ)": -1.5, "rev-vdW-DF2": 0.4, "RPBE": null, "ωB97M-V on a cluster": -1.6}, "spread_in_decades": 3.2}, {"celsius": 600, "log10_per_second": {"r²SCAN+rVV10": 4.4, "CCSD(T) on a cluster": 2.9, "HSE06-D3(BJ)": 3.7, "rev-vdW-DF2": 4.8, "RPBE": null, "ωB97M-V on a cluster": 3.6}, "spread_in_decades": 1.9}]}, {"of": "Backwards from the path's end over the saddle. The molecule can desorb instead, so this doesn't rank gases by how readily they react.", "rates": [{"celsius": 25, "log10_per_second": {"r²SCAN+rVV10": -17.0, "CCSD(T) on a cluster": -21.5, "HSE06-D3(BJ)": -19.1, "rev-vdW-DF2": -17.2, "RPBE": null, "ωB97M-V on a cluster": -19.7}, "spread_in_decades": 4.5}, {"celsius": 250, "log10_per_second": {"r²SCAN+rVV10": -4.9, "CCSD(T) on a cluster": -7.5, "HSE06-D3(BJ)": -6.1, "rev-vdW-DF2": -5.0, "RPBE": null, "ωB97M-V on a cluster": -6.5}, "spread_in_decades": 2.6}, {"celsius": 600, "log10_per_second": {"r²SCAN+rVV10": 1.5, "CCSD(T) on a cluster": 0.0, "HSE06-D3(BJ)": 0.8, "rev-vdW-DF2": 1.5, "RPBE": null, "ωB97M-V on a cluster": 0.6}, "spread_in_decades": 1.5}]}]}, "notes": ["A separate search over sites and conformers found no product of this equation alone that lies more than 0.05 eV below this path's."], "states": {"about": "All of these are r²SCAN+rVV10's, unless a key names another method. An atom's number is its place in the cell, and a bonded neighbour is any atom within about 1.3 times the sum of the covalent radii, which at a saddle can be a mere contact. Energies count from the surface before the step, with any arriving gas far away. An imaginary wavenumber is from DFT's curvature along a direction that the optimiser's model gave, so its size is roughly a lower limit. Stiff vibrations are the harmonic ones above 1300 cm⁻¹, of the atoms around the reacting bonds alone. A slab's gap and edges are those of the whole thin slab at its k-points, surface states and underside included, so they aren't the material's own. Where a molecule has no bound empty level, its LUMO is a state of its box. The dipole is the whole cell's, and is positive where its positive end is on top. Bader's charges are from VASP's smooth valence density, in basins that critic2 found, and in tests lay up to 0.23 e from those of our DFT code (about 6% of Si's, and 10% of H's). ", "in_order": [{"state": "the surface before the step", "is": "a minimum", "lengths_Å": {"Si85–O78": 1.59}, "bonded_neighbours_Å": {"O78": "Si85 1.59, Si66 1.63", "Si85": "O78 1.59, Cl145 2.01, Cl144 2.04, Cl146 2.04"}, "bader_charges_e": {"O78": -1.62, "Si85": 3.01}, "gap_eV": {"r²SCAN+rVV10": 6.32, "HSE06-D3(BJ)": 7.47}, "band_edges_from_the_vacuum_eV": {"r²SCAN+rVV10": {"highest_filled": -8.04, "lowest_empty": -1.72}, "HSE06-D3(BJ)": {"highest_filled": -8.95, "lowest_empty": -1.47}}, "dipole_e_Å": 0.1, "angles_deg": {"Si85–O78–Si66": 166}}, {"state": "the arriving gas", "is": "a molecule of HF", "lengths_Å": {"F148–H149": 0.92}, "stiff_vibrations_per_cm": [4055], "bonded_neighbours_Å": {"F148": "H149 0.92", "H149": "F148 0.92"}, "bader_charges_e": {"F148": -0.77, "H149": 0.77}, "homo_lumo_gap_eV": {"r²SCAN+rVV10": 9.72, "HSE06-D3(BJ)": 10.73}}, {"state": "the adsorbed complex", "is": "a minimum off the path, the lowest that was found with the gas whole, which may lie at another site", "energy_eV": -0.48, "lengths_Å": {"F148–H149": 0.95, "H149–O125": 1.69, "H149–Si91": 2.64}, "stiff_vibrations_per_cm": [3512], "bonded_neighbours_Å": {"Si91": "O84 1.62, O137 1.62, O76 1.62, O125 1.63", "O125": "H131 0.98, Si91 1.63", "F148": "H149 0.95", "H149": "F148 0.95"}, "bader_charges_e": {"Si91": 3.24, "O125": -1.5, "F148": -0.81, "H149": 0.78, "sum over the atoms from the gas": -0.04}, "gap_eV": {"r²SCAN+rVV10": 6.37, "HSE06-D3(BJ)": 7.55}, "dipole_e_Å": -0.06}, {"state": "the path's start", "is": "a minimum", "energy_eV": 0.17, "lengths_Å": {"Si85–F148": 2.75, "O78–H149": 2.34, "F148–H149": 0.96, "Si85–O78": 1.61}}, {"state": "the saddle", "is": "a saddle", "energy_eV": 0.83, "lengths_Å": {"Si85–F148": 1.89, "O78–H149": 1.27, "F148–H149": 1.13, "Si85–O78": 1.75}, "angles_deg": {"H149–F148–Si85": 78, "O78–Si85–F148": 73, "F148–H149–O78": 129, "Si85–O78–H149": 81}, "imaginary_wavenumber_per_cm": 789, "stiff_vibrations_per_cm": [1930], "bonded_neighbours_Å": {"O78": "Si66 1.68, Si85 1.75", "Si85": "O78 1.75, F148 1.89, Cl146 2.04, Cl145 2.08, Cl144 2.09", "F148": "H149 1.13, Si85 1.89", "H149": "F148 1.13"}, "bader_charges_e": {"O78": -1.56, "Si85": 3.01, "F148": -0.8, "H149": 0.7}, "gap_eV": {"r²SCAN+rVV10": 5.97, "HSE06-D3(BJ)": 7.0}, "dipole_e_Å": -0.08}, {"state": "the path's end", "is": "a minimum", "energy_eV": -0.94, "lengths_Å": {"Si85–F148": 1.58, "O78–H149": 0.98, "F148–H149": 2.67, "Si85–O78": 3.55}, "stiff_vibrations_per_cm": [3444], "bonded_neighbours_Å": {"O78": "H149 0.98, Si66 1.63", "Si85": "F148 1.58, Cl145 2.00, Cl144 2.01, Cl146 2.03", "F148": "Si85 1.58", "H149": "O78 0.98"}, "bader_charges_e": {"O78": -1.5, "Si85": 3.02, "F148": -0.83, "H149": 0.7}, "gap_eV": {"r²SCAN+rVV10": 6.24, "HSE06-D3(BJ)": 7.42}, "dipole_e_Å": 0.12}, {"state": "the surface after the step", "is": "a minimum", "lengths_Å": {"O78–H149": 0.98}, "stiff_vibrations_per_cm": [3428], "bonded_neighbours_Å": {"O78": "H149 0.98, Si66 1.63", "H149": "O78 0.98"}, "bader_charges_e": {"O78": -1.5, "H149": 0.7}, "gap_eV": {"r²SCAN+rVV10": 6.24, "HSE06-D3(BJ)": 7.42}, "band_edges_from_the_vacuum_eV": {"r²SCAN+rVV10": {"highest_filled": -8.14, "lowest_empty": -1.89}, "HSE06-D3(BJ)": {"highest_filled": -9.07, "lowest_empty": -1.65}}, "dipole_e_Å": -0.02}, {"state": "the leaving gas", "is": "a molecule of SiCl₃F", "lengths_Å": {"Si85–F148": 1.57}, "bonded_neighbours_Å": {"Si85": "F148 1.57, Cl146 2.01, Cl145 2.01, Cl144 2.01", "F148": "Si85 1.57"}, "bader_charges_e": {"Si85": 3.03, "F148": -0.83}, "homo_lumo_gap_eV": {"r²SCAN+rVV10": 7.5, "HSE06-D3(BJ)": 8.22}}]}, "structures": {"about": "Positions in Å of the reacting groups and the atoms that hold them, with the vacuum along +z. The minima and saddles are r²SCAN+rVV10's. The slab is periodic in its plane, so two bonded atoms may be printed a cell apart.", "the path's start": "Si66 4.17 0.90 12.67; O78 3.82 0.03 14.04; Si85 3.43 -0.23 15.58; Cl144 4.27 1.17 16.79; Cl145 4.01 -1.96 16.52; Cl146 1.41 -0.14 15.87; F148 2.78 -2.47 14.12; H149 2.39 -1.77 13.59", "the saddle": "Si66 4.14 0.87 12.60; O78 3.74 -0.24 13.81; Si85 3.33 -0.73 15.43; Cl144 4.29 0.83 16.43; Cl145 4.05 -2.24 16.67; Cl146 1.38 -0.34 15.90; F148 2.87 -2.16 14.28; H149 3.21 -1.36 13.56", "the path's end": "Si66 4.17 0.90 12.50; O78 3.84 -0.14 13.70; Si85 2.90 -0.88 17.04; Cl144 4.24 0.62 17.21; Cl145 2.74 -1.91 18.76; Cl146 1.10 -0.14 16.49; F148 3.37 -1.87 15.91; H149 3.00 -0.63 13.57"}, "notes_on_the_results": {"doubts": ["The path's start lies 0.65 eV above the adsorbed complex. No path up to it was converged, so a higher saddle may lie there."]}, "run_times": ["search for the lowest product with the learned potential PET-MAD and D3(BJ), 2 runs (147 to 149 atoms): 537 to 540 s each on 16 vCPUs (AMD EPYC, Intel Xeon).", "relaxations with the learned potential PET-MAD and D3(BJ) (147 atoms): 567 s on 8 vCPUs (AMD EPYC).", "search for the step's paths with the learned potential PET-MAD and D3(BJ) (149 atoms): 4,837 s on 16 vCPUs (AMD EPYC).", "starts for a second search with the learned potential PET-MAD and D3(BJ) (149 atoms): 633 s on 8 vCPUs (AMD EPYC).", "searches for saddles and their ends with a learned potential, and not DFT (149 atoms): 44 s on one shared H100.", "single points on a second search's paths with the learned potential PET-MAD and D3(BJ) (149 atoms): 257 s on 4 vCPUs (AMD EPYC).", "first guesses at the step's saddles with the learned potential PET-MAD and D3(BJ) (149 atoms): 628 s on 16 vCPUs (AMD EPYC).", "relaxations with a learned potential, and not DFT (144 atoms): 37 s on one shared H100.", "checks of the proposed structures with the learned potential PET-MAD and D3(BJ) (149 atoms): 38 s on 8 vCPUs (Intel Xeon).", "single points of a molecule or a capped cluster in HSE06-D3(BJ), ωB97M-V, r²SCAN+rVV10, in a triple-zeta basis, in PySCF, 7 runs (2 to 11 atoms): 10 to 102 s each on 8 vCPUs (AMD EPYC, Intel Xeon).", "CCSD(T) of a molecule or a capped cluster in a triple-zeta basis, with MP2 in a quadruple-zeta one, in PySCF, 4 runs (2 to 9 atoms): 10 to 109 s each on 8 vCPUs (AMD EPYC).", "CCSD(T) of a molecule or a capped cluster in a triple-zeta basis, with MP2 in a quadruple-zeta one, in PySCF, 3 runs (11 atoms): 157 to 193 s each on 16 vCPUs (AMD EPYC, Intel Xeon)."]}